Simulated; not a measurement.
{"material": "amorphous SiO₂/largely crystalline HfO₂ with an oxide layer of 75% Ge and 25% Ti", "family": "dipole layers between amorphous silica and largely crystalline hafnia", "design": {"dopant": "Ge", "codopant": "Ti", "share": 25}, "added_cations_1e14_per_cm2": {"Ge": 5.44, "Ti": 1.81}, "method": "Learned potentials made this structure. NEP89 quenched the two films, and PET-MAD relaxed them, and then, with every mass set to 25 u, melted the middle of the stack at 5000 K, held it at 3200 K for 4.5 ps, cooled it to 1400 K in 9 ps and then to 100 K, and relaxed it. r²SCAN at 500 eV (PAW, Γ point, dipole correction) then relaxed it for up to 12 steps, towards 0.12 eV/Å. Atoms tagged 0 stayed where the potentials put them, and those tagged 2 moved as one body. The undoped stacks' and crystalline oxides' values were calculated beforehand in the DFT code, with the same PAW files. A threshold shift is the vacuum step of a blank, which is the same stack with a layer of HfO₂, less this stack's.", "check_against_measurements": "This method missed its check: for six elements, differences between mean shifts were 0.32 V off, where 0.25 was allowed and predicting no change gives 0.44. That supports a large change's direction, and not its size. The other quantities are unchecked. No measured shift was compared for Ge. Measured with Ti alone, in other stacks: about +0.25 V for 1 nm of its oxide (Maeng et al., Applied Physics Letters 96, 082905, 2010).", "limits": "There is no silicon channel, gate metal or fixed charge, and the layer was put at the interface by hand. The potentials have no explicit long-range electrostatics. PET-MAD's energies favour large dipoles more than r²SCAN's do, so it probably exaggerates differences between layers. The slab's free faces can set its gap. The melt's height is fixed by an assumed volume for each oxide, which the added thickness mostly repeats.", "note": "This is one small glass. Its step scatters from glass to glass by 0.6 to 1.2 V, depending on the layer, so only the mean of many is a prediction. A state's shares are as the DFT code divides it among the atoms, and another division would give other shares.", "zero_of_the_shifts": "The blank only adds HfO₂ to HfO₂, which should shift nothing, yet its vacuum step lies 0.26 ± 0.05 V from that of the stack with no layer, for an unknown cause. So the zero of these shifts is unsure by about that much, and those from the blank were mostly more negative than the measured ones. This layer's mean shift is negative from the blank and positive from the stack with no layer, so the calculation doesn't show which way it moves a threshold.", "threshold_shift_of_all_cells_V": {"mean": -0.03, "standard_error": 0.064, "cells": 124, "mean_from_the_stack_with_no_layer": 0.237}, "r2SCAN": {"vacuum_step_hafnia_less_silica_eV": -0.025, "slab_gap_eV": 2.416, "highest_filled_state_shares": {"Si": 0.0, "O": 0.95, "Hf": 0.05, "Ge": 0.0, "Ti": 0.0}, "lowest_empty_state_shares": {"Si": 0.01, "O": 0.21, "Hf": 0.02, "Ge": 0.0, "Ti": 0.76}, "threshold_shift_V": -0.827, "largest_force_left_eV_per_angstrom": 0.137, "dopants": {"Ge": {"effective_coordination_number": 4.07, "oxygen_bond_angstrom": 1.768, "share_of_its_oxygens_on_Si": 0.26, "share_of_its_oxygens_on_Hf": 0.65}, "Ti": {"effective_coordination_number": 3.78, "oxygen_bond_angstrom": 1.821, "share_of_its_oxygens_on_Si": 0.38, "share_of_its_oxygens_on_Hf": 0.62}}, "Si_O_Si_bridges": 43, "oxygens_on_one_Si": 10, "O_O_bonds": 0}, "structure_from_the_learned_potentials": {"cell_angstrom": [10.5, 10.5, 29.0], "elements": "Si O Si O O O O O O Si O O O O Si Si O Si O Si O O O O Si O Si Si O O Si O O Si Si Si O O O Si O Si O O O Si Si Si Si O O O O O O O O O O O Si Si O O Si O O Si O O O O O O O Hf Hf O O Hf O O O Hf O O Hf O Hf O O Hf O Hf O O Hf Hf O O Hf O O Hf O O O O Hf Hf Hf O O O O O Hf O Hf O O O O O O O O Hf Hf O O O Hf Hf Hf O O O O O O Hf Hf O O O O O O Ge O O O O O Ti O Ti Ge Ge Ge O O Ge O O Ge O", "tags": "000101000011010100011110011110011111011001010010000110010001110111100011112121111121212121212111112212112121222211122122222112111221221212221222111111111111111111111111", "positions_angstrom": [[9.522, 5.212, 6.43], [1.116, 10.161, 7.641], [8.882, 2.516, 6.423], [2.106, 9.131, 11.044], [2.77, 6.05, 5.598], [8.023, 3.74, 12.689], [8.828, 3.955, 5.646], [6.67, 3.954, 8.996], [2.35, 8.626, 5.716], [1.227, 9.735, 6.051], [1.014, 7.818, 13.02], [9.391, 5.848, 12.462], [7.623, 1.512, 6.156], [4.335, 8.591, 9.784], [9.323, 7.994, 6.37], [3.38, 4.42, 9.215], [2.025, 3.406, 5.335], [4.542, 7.228, 8.881], [2.175, 1.933, 7.386], [3.428, 9.768, 10.394], [8.606, 1.199, 10.428], [0.229, 1.341, 9.167], [2.292, 1.944, 11.824], [5.944, 7.46, 8.062], [6.15, 8.318, 6.682], [4.204, 0.08, 11.557], [8.612, 6.826, 13.506], [9.83, 7.933, 9.52], [2.932, 0.436, 9.384], [8.635, 5.38, 7.798], [1.447, 2.0, 5.929], [6.936, 9.735, 11.013], [6.302, 2.027, 10.943], [7.238, 8.124, 11.196], [9.2, 4.378, 11.761], [1.664, 3.442, 11.711], [1.71, 0.561, 5.208], [4.305, 3.128, 9.542], [3.05, 6.756, 11.787], [3.375, 7.465, 6.166], [9.518, 6.581, 5.588], [7.369, 0.766, 11.344], [7.717, 8.217, 6.262], [4.26, 5.77, 9.524], [3.365, 7.484, 7.791], [2.111, 4.739, 6.312], [3.478, 1.104, 12.603], [8.258, 4.146, 8.773], [6.875, 0.624, 7.322], [3.033, 4.495, 7.607], [9.944, 7.774, 7.876], [7.732, 1.002, 12.908], [0.039, 3.466, 11.719], [5.924, 9.937, 6.775], [8.842, 2.826, 8.021], [9.929, 9.513, 9.822], [4.935, 7.755, 5.711], [0.576, 4.932, 6.81], [10.242, 9.147, 5.682], [0.545, 7.207, 10.405], [9.358, 0.4, 9.245], [5.823, 2.647, 9.445], [5.98, 1.523, 8.315], [8.324, 7.561, 10.107], [1.676, 7.67, 11.561], [8.831, 4.514, 10.214], [7.861, 7.984, 12.682], [1.67, 0.915, 8.538], [10.326, 1.927, 6.052], [8.086, 10.448, 8.168], [2.197, 4.218, 10.354], [5.255, 4.812, 12.553], [7.884, 6.072, 19.528], [1.508, 6.28, 20.185], [1.381, 4.65, 23.788], [5.871, 6.417, 15.621], [8.386, 6.095, 22.257], [3.178, 2.004, 18.262], [4.811, 6.424, 20.126], [3.132, 7.468, 19.616], [10.214, 10.24, 13.659], [2.247, 6.938, 17.812], [6.629, 2.259, 21.782], [10.35, 2.449, 19.74], [1.374, 2.206, 23.725], [4.946, 7.213, 14.003], [3.13, 3.502, 23.364], [1.366, 3.724, 20.059], [6.631, 3.509, 23.368], [1.372, 1.088, 20.04], [4.884, 9.9, 23.784], [3.373, 3.096, 19.914], [10.128, 7.502, 21.766], [3.87, 3.408, 16.82], [7.069, 0.717, 18.071], [5.512, 10.044, 15.694], [0.616, 8.257, 17.718], [3.15, 0.057, 19.057], [6.634, 10.229, 21.971], [8.387, 9.907, 23.782], [6.498, 2.407, 19.511], [3.134, 4.973, 21.972], [7.946, 4.723, 16.826], [6.377, 7.44, 19.342], [10.13, 10.228, 21.96], [4.718, 1.148, 20.111], [3.129, 2.252, 21.776], [3.191, 4.543, 18.365], [4.884, 0.844, 22.262], [10.134, 8.756, 23.35], [1.382, 0.84, 22.249], [10.123, 2.256, 21.77], [4.335, 1.739, 15.718], [1.966, 4.109, 13.19], [10.12, 6.446, 17.987], [8.382, 2.214, 23.734], [4.884, 6.091, 22.261], [5.796, 2.777, 17.566], [3.135, 8.754, 23.354], [6.644, 7.507, 21.775], [3.138, 7.5, 21.772], [3.136, 10.225, 21.964], [4.878, 4.652, 23.792], [4.753, 4.937, 15.873], [5.204, 3.755, 20.009], [1.383, 7.459, 23.72], [6.107, 7.232, 17.365], [1.292, 5.221, 18.543], [6.37, 1.301, 16.23], [8.394, 7.463, 23.732], [6.633, 4.98, 21.978], [9.398, 7.629, 14.65], [8.382, 0.848, 22.256], [1.383, 6.086, 22.253], [8.446, 4.098, 15.034], [4.877, 2.209, 23.738], [7.578, 8.942, 19.629], [4.889, 7.46, 23.73], [8.383, 4.657, 23.789], [10.133, 4.974, 21.968], [4.454, 8.954, 19.294], [6.639, 8.757, 23.36], [10.129, 3.503, 23.36], [1.385, 9.9, 23.775], [8.668, 1.01, 20.054], [9.733, 9.728, 17.973], [4.661, 2.147, 13.027], [1.757, 9.023, 19.255], [8.256, 0.927, 15.607], [0.979, 3.754, 14.614], [10.242, 3.887, 18.149], [9.95, 2.548, 14.396], [7.559, 5.895, 14.403], [8.274, 3.463, 19.438], [2.995, 10.178, 17.102], [3.783, 0.013, 15.547], [6.67, 2.999, 14.73], [6.078, 3.24, 12.969], [4.711, 6.52, 12.417], [8.73, 4.978, 18.414], [0.251, 8.691, 14.319], [2.938, 0.259, 13.867], [5.896, 7.188, 11.234], [8.336, 10.234, 18.844], [2.006, 3.453, 15.935], [10.268, 4.937, 14.982], [9.085, 0.969, 14.111], [1.061, 8.751, 15.82]]}, "structure_after_r2SCAN": {"cell_angstrom": [10.5, 10.5, 29.0], "elements": "Si O Si O O O O O O Si O O O O Si Si O Si O Si O O O O Si O Si Si O O Si O O Si Si Si O O O Si O Si O O O Si Si Si Si O O O O O O O O O O O Si Si O O Si O O Si O O O O O O O Hf Hf O O Hf O O O Hf O O Hf O Hf O O Hf O Hf O O Hf Hf O O Hf O O Hf O O O O Hf Hf Hf O O O O O Hf O Hf O O O O O O O O Hf Hf O O O Hf Hf Hf O O O O O O Hf Hf O O O O O O Ge O O O O O Ti O Ti Ge Ge Ge O O Ge O O Ge O", "tags": "000101000011010100011110011110011111011001010010000110010001110111100011112121111121212121212111112212112121222211122122222112111221221212221222111111111111111111111111", "positions_angstrom": [[9.522, 5.212, 6.43], [1.116, 10.161, 7.641], [8.882, 2.516, 6.423], [2.075, 9.181, 10.956], [2.77, 6.05, 5.598], [8.021, 3.679, 12.675], [8.828, 3.955, 5.646], [6.67, 3.954, 8.996], [2.35, 8.626, 5.716], [1.227, 9.735, 6.051], [0.953, 7.932, 12.952], [9.356, 5.878, 12.355], [7.623, 1.512, 6.156], [4.332, 8.61, 9.741], [9.323, 7.994, 6.37], [3.378, 4.442, 9.205], [2.025, 3.406, 5.335], [4.542, 7.228, 8.881], [2.175, 1.933, 7.386], [3.424, 9.78, 10.336], [8.591, 1.214, 10.436], [0.227, 1.339, 9.166], [2.242, 2.008, 11.638], [5.944, 7.46, 8.062], [6.15, 8.318, 6.682], [4.196, 0.119, 11.474], [8.54, 6.758, 13.466], [9.804, 7.948, 9.514], [2.972, 0.446, 9.309], [8.635, 5.38, 7.798], [1.447, 2.0, 5.929], [6.916, 9.751, 10.976], [6.274, 2.036, 10.902], [7.221, 8.138, 11.166], [9.164, 4.385, 11.752], [1.634, 3.51, 11.64], [1.71, 0.561, 5.208], [4.286, 3.139, 9.521], [3.008, 6.836, 11.736], [3.375, 7.465, 6.166], [9.518, 6.581, 5.588], [7.327, 0.777, 11.322], [7.717, 8.217, 6.262], [4.273, 5.772, 9.51], [3.365, 7.484, 7.791], [2.111, 4.739, 6.312], [3.395, 1.164, 12.444], [8.258, 4.146, 8.773], [6.875, 0.624, 7.322], [3.033, 4.495, 7.607], [9.944, 7.774, 7.876], [7.633, 1.024, 12.894], [0.023, 3.512, 11.655], [5.924, 9.937, 6.775], [8.842, 2.826, 8.021], [9.912, 9.525, 9.831], [4.935, 7.755, 5.711], [0.576, 4.932, 6.81], [10.242, 9.147, 5.682], [0.528, 7.231, 10.366], [9.347, 0.409, 9.26], [5.802, 2.66, 9.421], [5.98, 1.523, 8.315], [8.293, 7.586, 10.056], [1.639, 7.733, 11.511], [8.801, 4.513, 10.204], [7.846, 7.97, 12.639], [1.67, 0.915, 8.538], [10.326, 1.927, 6.052], [8.086, 10.448, 8.168], [2.171, 4.303, 10.304], [5.152, 4.847, 12.265], [7.395, 5.972, 19.36], [1.004, 6.042, 19.726], [0.862, 4.426, 23.379], [5.801, 6.164, 15.546], [7.868, 5.871, 21.849], [2.772, 1.886, 17.936], [4.324, 6.173, 19.739], [2.638, 7.131, 19.187], [9.947, 10.236, 13.611], [1.659, 6.723, 17.344], [6.11, 2.036, 21.373], [9.81, 2.244, 19.315], [0.856, 1.983, 23.316], [4.977, 7.151, 13.921], [2.611, 3.279, 22.955], [0.757, 3.562, 19.535], [6.112, 3.286, 22.959], [0.862, 0.923, 19.622], [4.365, 9.677, 23.375], [2.785, 2.963, 19.584], [9.609, 7.278, 21.358], [3.578, 3.449, 16.671], [6.624, 0.64, 17.63], [5.467, 10.289, 15.1], [0.108, 8.096, 17.458], [2.815, -0.148, 18.714], [6.115, 10.006, 21.562], [7.868, 9.683, 23.373], [6.028, 2.259, 19.235], [2.615, 4.75, 21.563], [7.372, 4.852, 16.58], [5.855, 7.38, 19.14], [9.612, 10.005, 21.552], [4.326, 0.878, 19.724], [2.61, 2.029, 21.367], [2.773, 4.523, 18.191], [4.366, 0.62, 21.853], [9.615, 8.532, 22.941], [0.863, 0.617, 21.84], [9.604, 2.032, 21.362], [4.014, 1.796, 15.503], [1.951, 4.149, 13.132], [9.563, 6.258, 17.745], [7.864, 1.99, 23.325], [4.366, 5.868, 21.852], [5.481, 2.844, 17.302], [2.617, 8.531, 22.945], [6.126, 7.284, 21.367], [2.619, 7.277, 21.363], [2.617, 10.002, 21.555], [4.359, 4.429, 23.383], [4.348, 4.96, 15.684], [4.657, 3.509, 19.728], [0.865, 7.235, 23.311], [5.792, 7.21, 17.138], [0.758, 4.972, 17.978], [6.084, 1.518, 15.889], [7.875, 7.24, 23.324], [6.114, 4.756, 21.57], [9.329, 7.581, 14.612], [7.863, 0.624, 21.847], [0.864, 5.863, 21.845], [8.339, 3.938, 15.04], [4.358, 1.986, 23.329], [7.122, 8.858, 19.308], [4.37, 7.236, 23.322], [7.864, 4.434, 23.38], [9.614, 4.75, 21.559], [4.015, 8.677, 19.054], [6.12, 8.533, 22.951], [9.611, 3.28, 22.951], [0.866, 9.677, 23.366], [8.124, 0.874, 19.651], [9.209, 9.612, 17.533], [4.549, 2.213, 12.893], [1.357, 8.835, 18.818], [8.142, 1.717, 15.414], [0.832, 3.873, 14.467], [9.606, 3.679, 17.55], [10.096, 2.54, 14.188], [7.486, 5.789, 14.234], [7.809, 3.376, 19.161], [3.104, 9.986, 16.798], [3.692, 0.016, 15.225], [6.328, 3.284, 14.554], [5.96, 3.33, 12.79], [4.682, 6.571, 12.332], [8.213, 4.928, 18.188], [0.101, 8.724, 14.239], [2.737, 0.291, 13.625], [5.868, 7.227, 11.145], [7.824, 10.104, 18.427], [1.618, 3.733, 15.975], [10.025, 4.977, 14.774], [9.036, 1.128, 14.009], [0.833, 8.906, 15.758]]}, "run_times": ["melt and quench of 2 cells with the learned potential PET-MAD, 64 runs (168 atoms): 2,478 to 6,967 s each on 4 vCPUs (AMD EPYC, Intel Xeon).", "r²SCAN relaxation, 127 runs (168 atoms): 91 to 1,007 s each on 16 vCPUs (AMD EPYC, Intel Xeon).", "HSE06 single point, 4 runs (168 atoms): 656 to 1,028 s each on 16 vCPUs (AMD EPYC, Intel Xeon)."]}